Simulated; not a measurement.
{"material": "amorphous SiO₂/largely crystalline HfO₂ with an oxide layer of 75% Pa and 25% In", "family": "dipole layers between amorphous silica and largely crystalline hafnia", "design": {"dopant": "In", "codopant": "Pa", "share": 75}, "added_cations_1e14_per_cm2": {"In": 1.81, "Pa": 5.44}, "method": "Learned potentials made this structure. NEP89 quenched the two films, and PET-MAD relaxed them, and then, with every mass set to 25 u, melted the middle of the stack at 5000 K, held it at 3200 K for 4.5 ps, cooled it to 1400 K in 9 ps and then to 100 K, and relaxed it. r²SCAN at 500 eV (PAW, Γ point, dipole correction) then relaxed it for up to 12 steps, towards 0.12 eV/Å. Atoms tagged 0 stayed where the potentials put them, and those tagged 2 moved as one body. The undoped stacks' and crystalline oxides' values were calculated beforehand in the DFT code, with the same PAW files. A threshold shift is the vacuum step of a blank, which is the same stack with a layer of HfO₂, less this stack's.", "check_against_measurements": "This method missed its check: for six elements, differences between mean shifts were 0.32 V off, where 0.25 was allowed and predicting no change gives 0.44. That supports a large change's direction, and not its size. The other quantities are unchecked. No measured shift was compared for In. No measured shift was compared for Pa.", "limits": "There is no silicon channel, gate metal or fixed charge, and the layer was put at the interface by hand. The potentials have no explicit long-range electrostatics. PET-MAD's energies favour large dipoles more than r²SCAN's do, so it probably exaggerates differences between layers. The slab's free faces can set its gap. The melt's height is fixed by an assumed volume for each oxide, which the added thickness mostly repeats.", "note": "This is one small glass. Its step scatters from glass to glass by 0.6 to 1.2 V, depending on the layer, so only the mean of many is a prediction. A state's shares are as the DFT code divides it among the atoms, and another division would give other shares.", "zero_of_the_shifts": "The blank only adds HfO₂ to HfO₂, which should shift nothing, yet its vacuum step lies 0.26 ± 0.05 V from that of the stack with no layer, for an unknown cause. So the zero of these shifts is unsure by about that much, and those from the blank were mostly more negative than the measured ones. This layer's mean shift is negative from the blank and positive from the stack with no layer, so the calculation doesn't show which way it moves a threshold.", "threshold_shift_of_all_cells_V": {"mean": -0.176, "standard_error": 0.06, "cells": 127, "mean_from_the_stack_with_no_layer": 0.085}, "r2SCAN": {"vacuum_step_hafnia_less_silica_eV": -1.868, "slab_gap_eV": 2.534, "highest_filled_state_shares": {"O": 0.96, "Si": 0.03, "Hf": 0.0, "Pa": 0.0, "In": 0.01}, "lowest_empty_state_shares": {"O": 0.1, "Si": 0.0, "Hf": 0.01, "Pa": 0.89, "In": 0.0}, "threshold_shift_V": 0.224, "largest_force_left_eV_per_angstrom": 0.085, "dopants": {"In": {"effective_coordination_number": 4.47, "oxygen_bond_angstrom": 2.142, "share_of_its_oxygens_on_Si": 0.36, "share_of_its_oxygens_on_Hf": 0.64}, "Pa": {"effective_coordination_number": 5.4, "oxygen_bond_angstrom": 2.192, "share_of_its_oxygens_on_Si": 0.23, "share_of_its_oxygens_on_Hf": 0.83}}, "Si_O_Si_bridges": 40, "oxygens_on_one_Si": 16, "O_O_bonds": 0}, "structure_from_the_learned_potentials": {"cell_angstrom": [10.5, 10.5, 30.0], "elements": "O Si Si O O Si Si O O Si O O Si O O O O O Si O O O O O O O O O Si O O Si O O O Si Si O O O Si O O O Si O O Si O O Si Si Si O Si O O O O Si O O Si Si Si O Si Si O O O O O O Hf O Hf Hf O O O O Hf Hf O Hf O O O O O O Hf Hf O O Hf Hf O O Hf O O Hf Hf O O O O Hf Hf O O Hf O O Hf O O O O O Hf O O Hf O Hf O Hf O O O O Hf O O O Hf O O O O Hf O O O O O O Pa Pa Pa O In O O O O O O O O O Pa Pa O In O Pa", "tags": "01110100000101101000111101010101000000001111011110100011100101011101100111221122212122111222121122112212222111121121112212121211122222121122112111111111111111111111111111", "positions_angstrom": [[0.079, 10.281, 7.849], [7.965, 4.17, 13.576], [7.913, 5.898, 10.884], [0.991, 3.932, 10.052], [1.404, 2.57, 7.646], [7.057, 3.393, 9.306], [5.028, 10.358, 7.214], [2.867, 2.865, 5.535], [10.083, 4.404, 7.869], [9.795, 4.608, 6.258], [2.537, 8.238, 8.618], [5.6, 2.832, 9.886], [1.362, 2.436, 6.024], [0.102, 4.33, 18.455], [8.282, 2.709, 10.145], [9.0, 10.304, 5.69], [2.598, 9.786, 13.277], [5.268, 10.115, 8.793], [1.043, 3.939, 8.445], [8.203, 4.44, 5.906], [8.754, 9.015, 9.109], [4.933, 4.239, 11.992], [0.185, 2.389, 11.743], [0.475, 8.6, 10.229], [4.459, 1.349, 6.91], [3.126, 2.727, 10.452], [0.972, 0.906, 5.634], [2.449, 2.006, 18.941], [0.024, 10.211, 6.212], [9.195, 6.561, 10.119], [4.045, 9.175, 6.681], [9.237, 1.858, 11.201], [6.815, 3.069, 7.69], [0.403, 8.743, 5.691], [2.076, 5.134, 8.051], [9.358, 0.05, 8.902], [3.682, 5.298, 8.272], [0.218, 3.483, 5.497], [10.279, 6.094, 5.808], [7.656, 1.917, 5.571], [4.433, 3.799, 10.562], [6.517, 7.202, 14.131], [8.232, 4.838, 12.12], [9.667, 1.57, 16.299], [0.621, 7.326, 6.431], [4.076, 5.19, 9.82], [9.169, 3.114, 14.105], [6.899, 8.148, 12.844], [5.688, 9.191, 12.623], [2.228, 7.192, 6.22], [9.702, 8.678, 14.176], [4.264, 2.882, 6.382], [7.805, 0.562, 6.436], [8.265, 0.832, 7.981], [0.161, 0.269, 16.381], [7.114, 7.147, 11.557], [7.146, 4.98, 9.735], [6.435, 10.212, 6.431], [4.238, 3.925, 7.639], [2.064, 8.308, 12.926], [4.31, 6.599, 7.519], [2.536, 7.969, 11.399], [3.308, 7.849, 7.229], [1.609, 3.07, 11.296], [2.077, 8.826, 10.07], [9.77, 0.656, 10.279], [7.058, 3.302, 6.119], [9.865, 7.841, 9.346], [2.296, 3.454, 12.69], [5.545, 3.432, 5.502], [0.199, 7.421, 8.015], [8.358, 1.305, 12.443], [6.929, 3.944, 19.566], [3.946, 1.74, 14.927], [4.242, 3.763, 22.977], [0.36, 3.766, 24.451], [1.598, 5.518, 17.494], [7.638, 6.768, 15.953], [5.657, 5.518, 22.494], [3.128, 5.513, 22.689], [2.802, 0.262, 24.5], [0.229, 5.343, 15.962], [6.905, 2.012, 24.077], [8.493, 0.38, 18.6], [8.379, 5.514, 22.689], [6.906, 9.012, 24.078], [7.969, 8.82, 18.843], [1.21, 0.292, 20.235], [4.942, 2.747, 17.908], [8.051, 7.262, 24.501], [5.611, 3.766, 24.449], [5.654, 2.016, 22.492], [3.21, 2.076, 16.826], [1.657, 9.011, 24.079], [9.717, 3.873, 20.853], [9.779, 7.415, 20.88], [1.656, 5.512, 24.08], [4.243, 7.264, 22.978], [3.919, 4.809, 14.664], [0.452, 8.219, 13.267], [1.656, 2.012, 24.077], [0.36, 0.266, 24.451], [6.808, 0.561, 19.784], [9.493, 3.763, 22.977], [9.492, 7.265, 22.978], [0.36, 7.268, 24.453], [0.406, 2.017, 22.494], [8.187, 5.497, 17.561], [10.271, 9.952, 17.789], [3.639, 7.158, 19.022], [5.736, 5.351, 20.468], [3.129, 9.012, 22.689], [8.338, 8.924, 13.255], [5.599, 9.767, 16.83], [8.052, 0.262, 24.5], [10.491, 7.053, 18.519], [4.132, 3.245, 13.501], [3.061, 6.891, 17.012], [2.801, 7.26, 24.502], [3.128, 2.015, 22.688], [5.127, 5.737, 18.617], [8.378, 9.014, 22.689], [4.409, 10.409, 13.689], [2.802, 3.762, 24.503], [7.347, 0.269, 16.973], [9.492, 0.264, 22.976], [9.27, 10.25, 20.538], [3.068, 10.494, 19.364], [6.262, 7.927, 16.751], [4.241, 0.264, 22.976], [5.61, 0.267, 24.45], [0.407, 5.518, 22.495], [8.378, 2.014, 22.687], [5.61, 7.266, 24.453], [6.222, 4.204, 17.603], [0.406, 9.016, 22.493], [2.334, 5.736, 19.336], [4.392, 9.034, 15.342], [6.907, 5.512, 24.079], [5.657, 9.016, 22.494], [9.246, 7.757, 15.4], [4.48, 3.782, 20.878], [8.052, 3.762, 24.502], [0.158, 8.925, 19.811], [4.609, 7.166, 20.843], [2.818, 7.223, 13.863], [5.001, 8.909, 18.856], [6.206, 0.288, 14.804], [7.286, 6.729, 20.376], [2.224, 8.639, 19.417], [6.639, 8.857, 20.328], [9.495, 3.865, 16.366], [0.697, 2.447, 20.078], [2.514, 10.357, 10.225], [4.348, 0.714, 10.289], [7.58, 3.048, 16.54], [4.024, 0.31, 17.61], [6.675, 3.184, 13.816], [4.583, 1.353, 12.295], [4.308, 0.408, 20.805], [2.312, 3.826, 16.842], [9.59, 2.016, 18.937], [1.664, 0.763, 16.413], [10.068, 10.112, 14.946], [9.307, 5.74, 19.603], [4.384, 6.768, 15.174], [8.234, 5.216, 14.77], [5.525, 2.146, 20.167], [5.929, 5.458, 16.088], [7.908, 1.323, 14.559]]}, "structure_after_r2SCAN": {"cell_angstrom": [10.5, 10.5, 30.0], "elements": "O Si Si O O Si Si O O Si O O Si O O O O O Si O O O O O O O O O Si O O Si O O O Si Si O O O Si O O O Si O O Si O O Si Si Si O Si O O O O Si O O Si Si Si O Si Si O O O O O O Hf O Hf Hf O O O O Hf Hf O Hf O O O O O O Hf Hf O O Hf Hf O O Hf O O Hf Hf O O O O Hf Hf O O Hf O O Hf O O O O O Hf O O Hf O Hf O Hf O O O O Hf O O O Hf O O O O Hf O O O O O O Pa Pa Pa O In O O O O O O O O O Pa Pa O In O Pa", "tags": "01110100000101101000111101010101000000001111011110100011100101011101100111221122212122111222121122112212222111121121112212121211122222121122112111111111111111111111111111", "positions_angstrom": [[0.079, 10.281, 7.849], [8.149, 4.155, 13.53], [7.991, 5.867, 10.834], [1.008, 3.941, 10.052], [1.404, 2.57, 7.646], [7.091, 3.369, 9.298], [5.028, 10.358, 7.214], [2.867, 2.865, 5.535], [10.083, 4.404, 7.869], [9.795, 4.608, 6.258], [2.537, 8.238, 8.618], [5.625, 2.82, 9.864], [1.362, 2.436, 6.024], [0.302, 4.343, 18.292], [8.303, 2.676, 10.157], [9.0, 10.304, 5.69], [2.762, 9.712, 13.255], [5.268, 10.115, 8.793], [1.043, 3.939, 8.445], [8.203, 4.44, 5.906], [8.776, 9.012, 9.135], [5.008, 4.216, 11.96], [0.248, 2.362, 11.725], [0.51, 8.584, 10.253], [4.459, 1.349, 6.91], [3.152, 2.737, 10.442], [0.972, 0.906, 5.634], [2.817, 1.928, 18.846], [0.024, 10.211, 6.212], [9.272, 6.533, 10.098], [4.045, 9.175, 6.681], [9.291, 1.836, 11.195], [6.815, 3.069, 7.69], [0.403, 8.743, 5.691], [2.076, 5.134, 8.051], [9.358, 0.05, 8.902], [3.682, 5.298, 8.272], [0.218, 3.483, 5.497], [10.279, 6.094, 5.808], [7.656, 1.917, 5.571], [4.472, 3.798, 10.529], [6.729, 7.208, 14.068], [8.349, 4.829, 12.075], [9.949, 1.564, 16.137], [0.621, 7.326, 6.431], [4.103, 5.194, 9.816], [9.372, 3.108, 14.042], [7.068, 8.14, 12.755], [5.851, 9.182, 12.561], [2.228, 7.192, 6.22], [9.878, 8.666, 14.045], [4.264, 2.882, 6.382], [7.805, 0.562, 6.436], [8.265, 0.832, 7.981], [0.418, 0.239, 16.203], [7.179, 7.113, 11.489], [7.196, 4.956, 9.712], [6.435, 10.212, 6.431], [4.238, 3.925, 7.639], [2.234, 8.24, 12.865], [4.31, 6.599, 7.519], [2.654, 7.942, 11.324], [3.308, 7.849, 7.229], [1.647, 3.079, 11.279], [2.103, 8.835, 10.059], [9.808, 0.642, 10.271], [7.058, 3.302, 6.119], [9.9, 7.846, 9.353], [2.332, 3.465, 12.682], [5.545, 3.432, 5.502], [0.199, 7.421, 8.015], [8.454, 1.275, 12.464], [7.295, 3.924, 19.411], [4.112, 1.7, 14.841], [4.637, 3.718, 22.821], [0.755, 3.721, 24.295], [1.835, 5.534, 17.391], [7.873, 6.756, 15.878], [6.053, 5.473, 22.338], [3.523, 5.468, 22.533], [3.197, 0.217, 24.343], [0.489, 5.428, 15.822], [7.301, 1.967, 23.921], [8.811, 0.357, 18.426], [8.774, 5.469, 22.533], [7.302, 8.967, 23.921], [8.237, 8.811, 18.724], [1.59, 0.21, 20.097], [5.215, 2.76, 17.724], [8.446, 7.217, 24.345], [6.006, 3.721, 24.293], [6.05, 1.971, 22.336], [3.43, 2.071, 16.742], [2.052, 8.966, 23.923], [10.115, 3.797, 20.697], [10.125, 7.369, 20.716], [2.052, 5.467, 23.924], [4.638, 7.218, 22.822], [4.085, 4.735, 14.662], [0.628, 8.132, 13.193], [2.052, 1.967, 23.921], [0.756, 0.221, 24.294], [7.141, 0.528, 19.606], [9.889, 3.718, 22.821], [9.888, 7.22, 22.821], [0.755, 7.223, 24.297], [0.801, 1.972, 22.338], [8.478, 5.464, 17.434], [10.531, 9.895, 17.594], [3.954, 7.088, 18.866], [6.095, 5.309, 20.313], [3.524, 8.967, 22.533], [8.526, 8.884, 13.114], [5.858, 9.739, 16.63], [8.447, 0.217, 24.344], [10.801, 6.998, 18.368], [4.176, 3.21, 13.43], [3.372, 6.798, 16.882], [3.196, 7.215, 24.346], [3.523, 1.97, 22.532], [5.431, 5.673, 18.483], [8.773, 8.969, 22.533], [4.568, 10.384, 13.622], [3.198, 3.717, 24.347], [7.659, 0.224, 16.778], [9.887, 0.219, 22.82], [9.651, 10.248, 20.343], [3.45, 10.406, 19.21], [6.473, 7.889, 16.674], [4.637, 0.219, 22.82], [6.005, 0.222, 24.294], [0.803, 5.473, 22.339], [8.774, 1.969, 22.531], [6.005, 7.221, 24.296], [6.544, 4.172, 17.436], [0.802, 8.971, 22.337], [2.636, 5.711, 19.216], [4.594, 8.962, 15.229], [7.302, 5.467, 23.923], [6.052, 8.971, 22.338], [9.423, 7.798, 15.307], [4.848, 3.738, 20.722], [8.448, 3.717, 24.346], [0.507, 8.876, 19.654], [5.004, 7.155, 20.671], [3.019, 7.131, 13.757], [5.243, 8.912, 18.733], [6.351, 0.271, 14.74], [7.634, 6.689, 20.194], [2.54, 8.578, 19.218], [6.878, 8.812, 20.162], [9.846, 3.884, 16.19], [1.02, 2.311, 19.958], [2.518, 10.37, 10.226], [4.353, 0.724, 10.245], [7.907, 3.005, 16.398], [4.323, 0.297, 17.436], [6.878, 3.163, 13.805], [4.644, 1.344, 12.236], [4.696, 0.331, 20.656], [2.356, 3.732, 16.756], [9.974, 1.95, 18.742], [1.924, 0.718, 16.291], [10.286, 10.109, 14.778], [9.594, 5.698, 19.475], [4.62, 6.714, 15.019], [8.496, 5.215, 14.696], [5.868, 2.104, 20.012], [6.181, 5.426, 15.949], [8.083, 1.331, 14.584]]}, "run_times": ["melt and quench of 2 cells with the learned potential PET-MAD, 64 runs (170 atoms): 4,447 to 6,312 s each on 4 vCPUs (AMD EPYC).", "r²SCAN relaxation, 128 runs (170 atoms): 335 to 3,341 s each on 16 vCPUs (AMD EPYC, Intel Xeon).", "HSE06 single point, 4 runs (170 atoms): 583 to 734 s each on 16 vCPUs (AMD EPYC)."]}